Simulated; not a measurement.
{"series": "Responses to fields and strains: ZrO2 with n Ca on cation sites and n anion vacancies, in a cell of 32 formula units, as a (111) film at 0% strain", "what_changes": "the number n", "about": "These values are gathered from the members' own records, and the series may have further members that aren't given here. A pair of members is compared in the methods that have both. The methods disagree on it if two put it in opposite orders, each by more than any stated margin, and it's otherwise too close to tell if one is within that margin. Signs are counted likewise. A percentage is null where the mean size is within the margin. Agreement between methods doesn't show that they're right.", "quantities": [{"quantity": "the polar phase's static permittivity normal to the film", "methods_and_checks": ["DFT, for one domain at 0 K, from structures that the learned potential PET-MAD proposed. Each functional has its own relaxations. Against measurements, the static permittivity of stress-free cells in r²SCAN+rVV10 had errors of −31 to +145% (8 values) in HfO2 and its alloys and −11 to +27% (6 values) in ZrO2 and its alloys."], "members": [{"member": "n = 0 (Zr32O64)", "r²SCAN+rVV10": 25.1, "r²SCAN": 25.9, "PBEsol": 26.4, "LDA": 24.6}, {"member": "n = 1 (Zr31CaO63)", "r²SCAN+rVV10": 25.6, "r²SCAN": 26.4, "PBEsol": 26.9, "LDA": 25.2}, {"member": "n = 2 (Zr30Ca2O62)", "note": "In every method the polar cell lies 42% of the way from the pure phase to the tetragonal phase, so its piezoelectric constants can be far from an undistorted one's.", "r²SCAN+rVV10": 33.7, "r²SCAN": 33.9, "PBEsol": 34.3}], "agreement": {"margin": 0.3, "all methods": {"on_each_member's_sign": {"agree": 3, "disagree": 0}, "on_each_pair's_order": {"agree": 3, "disagree": 0}}, "r²SCAN against r²SCAN+rVV10": {"on_each_member's_sign": {"agree": 3, "disagree": 0}, "on_each_pair's_order": {"agree": 3, "disagree": 0}, "mean_difference": 0.6, "mean_absolute_difference_as_percent_of_the_mean_size": 2.1, "mean_absolute_difference_in_changes_between_members_as_percent_of_their_mean_size": 7.0}, "PBEsol against r²SCAN+rVV10": {"on_each_member's_sign": {"agree": 3, "disagree": 0}, "on_each_pair's_order": {"agree": 3, "disagree": 0}, "mean_difference": 1.07, "mean_absolute_difference_as_percent_of_the_mean_size": 3.8, "mean_absolute_difference_in_changes_between_members_as_percent_of_their_mean_size": 8.1}, "LDA against r²SCAN+rVV10": {"on_each_member's_sign": {"agree": 2, "disagree": 0}, "on_each_pair's_order": {"agree": 1, "disagree": 0}, "mean_difference": -0.45, "mean_absolute_difference_as_percent_of_the_mean_size": 1.8, "mean_absolute_difference_in_changes_between_members_as_percent_of_their_mean_size": 20.0}}}, {"quantity": "the polar phase's e33, in C/m²", "methods_and_checks": ["DFT, for one domain at 0 K, from structures that the learned potential PET-MAD proposed. Each functional has its own relaxations. Signs are for an axis along the polarisation, as counted from the fluorite structure. This quantity wasn't checked against measurements in HfO2 or ZrO2."], "members": [{"member": "n = 0 (Zr32O64)", "r²SCAN+rVV10": -1.67, "r²SCAN": -1.49, "PBEsol": -1.57, "LDA": -1.78}, {"member": "n = 1 (Zr31CaO63)", "r²SCAN+rVV10": -1.49, "r²SCAN": -1.29, "PBEsol": -1.38, "LDA": -1.62}, {"member": "n = 2 (Zr30Ca2O62)", "note": "In every method the polar cell lies 42% of the way from the pure phase to the tetragonal phase, so its piezoelectric constants can be far from an undistorted one's.", "r²SCAN": 0.27, "PBEsol": 0.28}]}, {"quantity": "the polar phase's d33 with its plane clamped, in pm/V", "methods_and_checks": ["DFT, for one domain at 0 K, from structures that the learned potential PET-MAD proposed. Each functional has its own relaxations. Signs are for an axis along the polarisation, as counted from the fluorite structure. This quantity wasn't checked against measurements in HfO2 or ZrO2."], "members": [{"member": "n = 0 (Zr32O64)", "r²SCAN+rVV10": -2.36, "r²SCAN": -2.54, "PBEsol": -2.19, "LDA": -1.89}, {"member": "n = 1 (Zr31CaO63)", "r²SCAN+rVV10": -2.34, "r²SCAN": -2.57, "PBEsol": -2.18, "LDA": -1.76}, {"member": "n = 2 (Zr30Ca2O62)", "note": "In every method the polar cell lies 42% of the way from the pure phase to the tetragonal phase, so its piezoelectric constants can be far from an undistorted one's.", "r²SCAN": 1.7, "PBEsol": 2.48}]}, {"quantity": "the tetragonal phase's static permittivity normal to the film, with its fourfold axis at about 55° to the film's normal", "methods_and_checks": ["DFT, for one domain at 0 K, from structures that the learned potential PET-MAD proposed. Each functional has its own relaxations. Against measurements, the static permittivity of stress-free cells in r²SCAN+rVV10 had errors of −31 to +145% (8 values) in HfO2 and its alloys and −11 to +27% (6 values) in ZrO2 and its alloys."], "members": [{"member": "n = 0 (Zr32O64)", "r²SCAN+rVV10": 50.9, "r²SCAN": 59.2, "PBEsol": 53.3, "LDA": 40.9}, {"member": "n = 1 (Zr31CaO63)", "r²SCAN+rVV10": 45.6, "r²SCAN": 52.1, "PBEsol": 48.1, "LDA": 38.0}, {"member": "n = 2 (Zr30Ca2O62)", "note": "In r²SCAN the tetragonal cell has distorted with the cell's own period, and only 62% of the Hf and Zr that could have eight bonds keep them. That can halve its permittivity. The other methods are in a less distorted form.", "r²SCAN+rVV10": 37.4, "r²SCAN": 38.7, "PBEsol": 39.7}], "agreement": {"margin": 0.4, "all methods": {"on_each_member's_sign": {"agree": 3, "disagree": 0}, "on_each_pair's_order": {"agree": 3, "disagree": 0}}, "r²SCAN against r²SCAN+rVV10": {"on_each_member's_sign": {"agree": 3, "disagree": 0}, "on_each_pair's_order": {"agree": 3, "disagree": 0}, "mean_difference": 5.37, "mean_absolute_difference_as_percent_of_the_mean_size": 12.0, "mean_absolute_difference_in_changes_between_members_as_percent_of_their_mean_size": 51.9}, "PBEsol against r²SCAN+rVV10": {"on_each_member's_sign": {"agree": 3, "disagree": 0}, "on_each_pair's_order": {"agree": 3, "disagree": 0}, "mean_difference": 2.4, "mean_absolute_difference_as_percent_of_the_mean_size": 5.4, "mean_absolute_difference_in_changes_between_members_as_percent_of_their_mean_size": 1.5}, "LDA against r²SCAN+rVV10": {"on_each_member's_sign": {"agree": 2, "disagree": 0}, "on_each_pair's_order": {"agree": 1, "disagree": 0}, "mean_difference": -8.8, "mean_absolute_difference_as_percent_of_the_mean_size": 18.2, "mean_absolute_difference_in_changes_between_members_as_percent_of_their_mean_size": 45.3}}}]}